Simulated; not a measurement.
{"material": "amorphous Hf₀.₈Si₀.₂O₂ on GaN", "family": "amorphous insulators on GaN and silicon carbide", "design": {"channel": "GaN", "host": "Hf", "guest": "Si", "share": 0.2, "nitrogen": 0}, "what": "one periodic stack of amorphous Hf₀.₈Si₀.₂O₂ and GaN(0001), with two interfaces", "formula": "Ga120Hf28H18N120O79Si7", "method": "Quenched from the melt with the learned potential PET-MAD, and partly relaxed in r²SCAN with the channel's inner planes held. The barriers use this stack's line-up, HSE06 edges for the channel, and dielectric-dependent PBE0 edges for the vibrating glass. The channel is two mirrored halves, whose backs are capped with hydrogen and face each other across a gap.", "check_against_measurements": {"summary": "Barriers for holes were compared with 18 photoemission values from three groups, mostly of simple oxides on GaN. A change of insulator within one group's values was 0.63 eV off, against 1.03 eV for predicting no change, but among the metal oxides alone it was hardly better than predicting no change. Barriers for electrons failed the same check (1.6 eV off, no better than no change), and oxynitrides, the interface's own dipole and the other properties are unchecked.", "properties": {"barrier for holes": {"bar": "missed, with an error in a change of 0.63 eV, where 0.5 was allowed and predicting no change gives 1.03", "least_change_taken_as_resolved": "0.65 eV"}}, "failed": {"barrier for electrons": "an error in a change of 1.63 eV, against a bar of 0.50 and 1.60 for predicting no change"}}, "caveats": ["The hybrid's gaps of these glasses can miss those of real films by about 2 eV either way. Silica's is 9.9 eV against a measured 8.9 (Afanas'ev and Stesmans, 2000), and MgO's barriers on GaN are 2.3 eV for holes and 0.1 for electrons, against a measured 1.2 and 2.8 (Supardan and colleagues, 2019)."], "caution": "Some of these results are doubtful; see the notes after them.", "against_photoemission": "This very pair wasn't compared. In the check's HfO₂ on GaN, the barrier for holes is 0.31 eV above the median of 2 series of measurements (whose values span 1.3 eV). This design may miss by another amount.", "quench_ps": 13.8, "barriers_ev": {"electrons": 2.288, "holes": 1.152}, "r2scan_gap_at_one_k_point_ev": 2.333, "largest_force_left_ev_angstrom": 0.053, "structure_from_learned_potential": {"lattice_angstrom": [[9.567, 5.524, 0.0], [-9.567, 5.524, 0.0], [0.0, 0.0, 44.932]], "sites_fractional": [["Ga", 0.0015, 0.5018, 0.6253], ["Ga", 0.1617, 0.8324, 0.6254], ["Ga", 0.9944, 0.9933, 0.6224], ["Ga", 0.1594, 0.3252, 0.6249], ["Ga", 0.3294, 0.6661, 0.6258], ["Ga", 0.3321, 0.1648, 0.623], ["Ga", 0.4941, 0.4937, 0.6253], ["Ga", 0.6616, 0.8274, 0.625], ["Ga", 0.4958, 0.9955, 0.6239], ["Ga", 0.6655, 0.3265, 0.624], ["Ga", 0.8252, 0.6576, 0.6234], ["Ga", 0.8311, 0.1611, 0.6212], ["N", 0.1644, 0.6683, 0.6101], ["N", 0.3293, 0.9964, 0.6102], ["N", 0.1627, 0.1613, 0.6097], ["N", 0.3269, 0.4952, 0.6116], ["N", 0.497, 0.8304, 0.6104], ["N", 0.5006, 0.3312, 0.6103], ["N", 0.6599, 0.6595, 0.6102], ["N", 0.828, 0.9919, 0.609], ["N", 0.6631, 0.1607, 0.6092], ["N", 0.8312, 0.4945, 0.6101], ["N", 0.9936, 0.826, 0.61], ["N", 0.9983, 0.3328, 0.6106], ["Ga", 0.1666, 0.6672, 0.567], ["Ga", 0.3327, 0.999, 0.5667], ["Ga", 0.1663, 0.1664, 0.5663], ["Ga", 0.3327, 0.4998, 0.5674], ["Ga", 0.4996, 0.8328, 0.567], ["Ga", 0.5007, 0.3338, 0.5667], ["Ga", 0.6657, 0.6658, 0.5668], ["Ga", 0.8322, 0.9981, 0.566], ["Ga", 0.6657, 0.1659, 0.5661], ["Ga", 0.8335, 0.4992, 0.5667], ["Ga", 0.9997, 0.832, 0.5665], ["Ga", 0.0005, 0.3343, 0.5667], ["N", 0.0, 0.5, 0.5524], ["N", 0.1667, 0.8333, 0.5524], ["N", 0.0, 0.0, 0.5524], ["N", 0.1667, 0.3333, 0.5524], ["N", 0.3333, 0.6667, 0.5524], ["N", 0.3333, 0.1667, 0.5524], ["N", 0.5, 0.5, 0.5524], ["N", 0.6667, 0.8333, 0.5524], ["N", 0.5, 0.0, 0.5524], ["N", 0.6667, 0.3333, 0.5524], ["N", 0.8333, 0.6667, 0.5524], ["N", 0.8333, 0.1667, 0.5524], ["Ga", 0.0, 0.5, 0.5088], ["Ga", 0.1667, 0.8333, 0.5088], ["Ga", 0.0, 0.0, 0.5088], ["Ga", 0.1667, 0.3333, 0.5088], ["Ga", 0.3333, 0.6667, 0.5088], ["Ga", 0.3333, 0.1667, 0.5088], ["Ga", 0.5, 0.5, 0.5088], ["Ga", 0.6667, 0.8333, 0.5088], ["Ga", 0.5, 0.0, 0.5088], ["Ga", 0.6667, 0.3333, 0.5088], ["Ga", 0.8333, 0.6667, 0.5088], ["Ga", 0.8333, 0.1667, 0.5088], ["N", 0.1667, 0.6667, 0.4946], ["N", 0.3333, 1.0, 0.4946], ["N", 0.1667, 0.1667, 0.4946], ["N", 0.3333, 0.5, 0.4946], ["N", 0.5, 0.8333, 0.4946], ["N", 0.5, 0.3333, 0.4946], ["N", 0.6667, 0.6667, 0.4946], ["N", 0.8333, 1.0, 0.4946], ["N", 0.6667, 0.1667, 0.4946], ["N", 0.8333, 0.5, 0.4946], ["N", 0.0, 0.8333, 0.4946], ["N", 1.0, 0.3333, 0.4946], ["Ga", 0.1667, 0.6667, 0.451], ["Ga", 0.3333, 1.0, 0.451], ["Ga", 0.1667, 0.1667, 0.451], ["Ga", 0.3333, 0.5, 0.451], ["Ga", 0.5, 0.8333, 0.451], ["Ga", 0.5, 0.3333, 0.451], ["Ga", 0.6667, 0.6667, 0.451], ["Ga", 0.8333, 1.0, 0.451], ["Ga", 0.6667, 0.1667, 0.451], ["Ga", 0.8333, 0.5, 0.451], ["Ga", 0.0, 0.8333, 0.451], ["Ga", 1.0, 0.3333, 0.451], ["N", 0.0, 0.5, 0.4368], ["N", 0.1667, 0.8333, 0.4368], ["N", 0.0, 0.0, 0.4368], ["N", 0.1667, 0.3333, 0.4368], ["N", 0.3333, 0.6667, 0.4368], ["N", 0.3333, 0.1667, 0.4368], ["N", 0.5, 0.5, 0.4368], ["N", 0.6667, 0.8333, 0.4368], ["N", 0.5, 0.0, 0.4368], ["N", 0.6667, 0.3333, 0.4368], ["N", 0.8333, 0.6667, 0.4368], ["N", 0.8333, 0.1667, 0.4368], ["Ga", 0.0, 0.5, 0.3932], ["Ga", 0.1667, 0.8333, 0.3932], ["Ga", 0.0, 0.0, 0.3932], ["Ga", 0.1667, 0.3333, 0.3932], ["Ga", 0.3333, 0.6667, 0.3932], ["Ga", 0.3333, 0.1667, 0.3932], ["Ga", 0.5, 0.5, 0.3932], ["Ga", 0.6667, 0.8333, 0.3932], ["Ga", 0.5, 0.0, 0.3932], ["Ga", 0.6667, 0.3333, 0.3932], ["Ga", 0.8333, 0.6667, 0.3932], ["Ga", 0.8333, 0.1667, 0.3932], ["N", 0.1667, 0.6667, 0.379], ["N", 0.3333, 1.0, 0.379], ["N", 0.1667, 0.1667, 0.379], ["N", 0.3333, 0.5, 0.379], ["N", 0.5, 0.8333, 0.379], ["N", 0.5, 0.3333, 0.379], ["N", 0.6667, 0.6667, 0.379], ["N", 0.8333, 1.0, 0.379], ["N", 0.6667, 0.1667, 0.379], ["N", 0.8333, 0.5, 0.379], ["N", 0.0, 0.8333, 0.379], ["N", 1.0, 0.3333, 0.379], ["H", 0.3333, 1.0, 0.3563], ["H", 0.1667, 0.1667, 0.3563], ["H", 0.3333, 0.5, 0.3563], ["H", 0.5, 0.8333, 0.3563], ["H", 0.6667, 0.6667, 0.3563], ["H", 0.6667, 0.1667, 0.3563], ["H", 0.8333, 0.5, 0.3563], ["H", 0.0, 0.8333, 0.3563], ["H", 1.0, 0.3333, 0.3563], ["Ga", 0.993, 0.4926, 0.0011], ["Ga", 0.1641, 0.8409, 0.9998], ["Ga", 0.995, 0.9991, 0.0029], ["Ga", 0.1626, 0.3301, 0.0005], ["Ga", 0.3228, 0.6623, 0.9975], ["Ga", 0.3349, 0.1663, 0.0012], ["Ga", 0.4973, 0.4974, 0.9995], ["Ga", 0.6633, 0.8227, 0.0024], ["Ga", 0.4941, 0.9925, 0.999], ["Ga", 0.6628, 0.3289, 0.9996], ["Ga", 0.8299, 0.6628, 0.0005], ["Ga", 0.8266, 0.1571, 0.0014], ["N", 0.1603, 0.6672, 0.013], ["N", 0.3328, 0.9991, 0.0151], ["N", 0.1657, 0.166, 0.0148], ["N", 0.3312, 0.5007, 0.013], ["N", 0.4933, 0.8237, 0.0128], ["N", 0.4998, 0.3339, 0.0144], ["N", 0.6627, 0.6572, 0.0158], ["N", 0.8264, 0.9926, 0.0163], ["N", 0.6609, 0.1614, 0.0143], ["N", 0.8296, 0.4958, 0.0141], ["N", 0.9946, 0.8304, 0.0144], ["N", 0.9936, 0.3261, 0.0149], ["Ga", 0.1665, 0.6673, 0.0572], ["Ga", 0.3338, 0.0001, 0.058], ["Ga", 0.1672, 0.1672, 0.0581], ["Ga", 0.3339, 0.5009, 0.0571], ["Ga", 0.4986, 0.832, 0.0572], ["Ga", 0.5005, 0.3339, 0.0578], ["Ga", 0.6662, 0.6649, 0.0585], ["Ga", 0.8325, 0.9993, 0.0589], ["Ga", 0.6656, 0.1659, 0.0576], ["Ga", 0.8326, 0.4992, 0.0577], ["Ga", 0.9995, 0.8325, 0.058], ["Ga", 0.9992, 0.3321, 0.0581], ["N", 0.0, 0.5, 0.072], ["N", 0.1667, 0.8333, 0.072], ["N", 0.0, 0.0, 0.072], ["N", 0.1667, 0.3333, 0.072], ["N", 0.3333, 0.6667, 0.072], ["N", 0.3333, 0.1667, 0.072], ["N", 0.5, 0.5, 0.072], ["N", 0.6667, 0.8333, 0.072], ["N", 0.5, 0.0, 0.072], ["N", 0.6667, 0.3333, 0.072], ["N", 0.8333, 0.6667, 0.072], ["N", 0.8333, 0.1667, 0.072], ["Ga", 0.0, 0.5, 0.1156], ["Ga", 0.1667, 0.8333, 0.1156], ["Ga", 0.0, 0.0, 0.1156], ["Ga", 0.1667, 0.3333, 0.1156], ["Ga", 0.3333, 0.6667, 0.1156], ["Ga", 0.3333, 0.1667, 0.1156], ["Ga", 0.5, 0.5, 0.1156], ["Ga", 0.6667, 0.8333, 0.1156], ["Ga", 0.5, 0.0, 0.1156], ["Ga", 0.6667, 0.3333, 0.1156], ["Ga", 0.8333, 0.6667, 0.1156], ["Ga", 0.8333, 0.1667, 0.1156], ["N", 0.1667, 0.6667, 0.1299], ["N", 0.3333, 1.0, 0.1299], ["N", 0.1667, 0.1667, 0.1299], ["N", 0.3333, 0.5, 0.1299], ["N", 0.5, 0.8333, 0.1299], ["N", 0.5, 0.3333, 0.1299], ["N", 0.6667, 0.6667, 0.1299], ["N", 0.8333, 1.0, 0.1299], ["N", 0.6667, 0.1667, 0.1299], ["N", 0.8333, 0.5, 0.1299], ["N", 0.0, 0.8333, 0.1299], ["N", 1.0, 0.3333, 0.1299], ["Ga", 0.1667, 0.6667, 0.1734], ["Ga", 0.3333, 1.0, 0.1734], ["Ga", 0.1667, 0.1667, 0.1734], ["Ga", 0.3333, 0.5, 0.1734], ["Ga", 0.5, 0.8333, 0.1734], ["Ga", 0.5, 0.3333, 0.1734], ["Ga", 0.6667, 0.6667, 0.1734], ["Ga", 0.8333, 1.0, 0.1734], ["Ga", 0.6667, 0.1667, 0.1734], ["Ga", 0.8333, 0.5, 0.1734], ["Ga", 0.0, 0.8333, 0.1734], ["Ga", 1.0, 0.3333, 0.1734], ["N", 0.0, 0.5, 0.1877], ["N", 0.1667, 0.8333, 0.1877], ["N", 0.0, 0.0, 0.1877], ["N", 0.1667, 0.3333, 0.1877], ["N", 0.3333, 0.6667, 0.1877], ["N", 0.3333, 0.1667, 0.1877], ["N", 0.5, 0.5, 0.1877], ["N", 0.6667, 0.8333, 0.1877], ["N", 0.5, 0.0, 0.1877], ["N", 0.6667, 0.3333, 0.1877], ["N", 0.8333, 0.6667, 0.1877], ["N", 0.8333, 0.1667, 0.1877], ["Ga", 0.0, 0.5, 0.2312], ["Ga", 0.1667, 0.8333, 0.2312], ["Ga", 0.0, 0.0, 0.2312], ["Ga", 0.1667, 0.3333, 0.2312], ["Ga", 0.3333, 0.6667, 0.2312], ["Ga", 0.3333, 0.1667, 0.2312], ["Ga", 0.5, 0.5, 0.2312], ["Ga", 0.6667, 0.8333, 0.2312], ["Ga", 0.5, 0.0, 0.2312], ["Ga", 0.6667, 0.3333, 0.2312], ["Ga", 0.8333, 0.6667, 0.2312], ["Ga", 0.8333, 0.1667, 0.2312], ["N", 0.1667, 0.6667, 0.2455], ["N", 0.3333, 1.0, 0.2455], ["N", 0.1667, 0.1667, 0.2455], ["N", 0.3333, 0.5, 0.2455], ["N", 0.5, 0.8333, 0.2455], ["N", 0.5, 0.3333, 0.2455], ["N", 0.6667, 0.6667, 0.2455], ["N", 0.8333, 1.0, 0.2455], ["N", 0.6667, 0.1667, 0.2455], ["N", 0.8333, 0.5, 0.2455], ["N", 0.0, 0.8333, 0.2455], ["N", 1.0, 0.3333, 0.2455], ["H", 0.3333, 1.0, 0.2682], ["H", 0.1667, 0.1667, 0.2682], ["H", 0.3333, 0.5, 0.2682], ["H", 0.5, 0.8333, 0.2682], ["H", 0.6667, 0.6667, 0.2682], ["H", 0.6667, 0.1667, 0.2682], ["H", 0.8333, 0.5, 0.2682], ["H", 0.0, 0.8333, 0.2682], ["H", 1.0, 0.3333, 0.2682], ["O", 0.9231, 0.0938, 0.7707], ["Hf", 0.2324, 0.8033, 0.9283], ["O", 0.1797, 0.9521, 0.9024], ["O", 0.9869, 0.9622, 0.7226], ["Hf", 0.0271, 0.4185, 0.8708], ["O", 0.9876, 0.4664, 0.9594], ["O", 0.6711, 0.5059, 0.9175], ["Hf", 0.8744, 0.5946, 0.8428], ["O", 0.3465, 0.5359, 0.7709], ["O", 0.9728, 0.9719, 0.664], ["O", 0.4139, 0.3963, 0.8278], ["O", 0.7421, 0.0274, 0.819], ["Hf", 0.5653, 0.8555, 0.8049], ["O", 0.522, 0.5108, 0.957], ["Si", 0.1338, 0.4772, 0.9451], ["O", 0.0235, 0.7958, 0.8348], ["O", 0.689, 0.7447, 0.9137], ["Hf", 0.0263, 0.9292, 0.8689], ["O", 0.8887, 0.4962, 0.8776], ["O", 0.6946, 0.3154, 0.6648], ["O", 0.3775, 0.6746, 0.8226], ["O", 0.9917, 0.0221, 0.9622], ["Hf", 0.8936, 0.2464, 0.7479], ["Si", 0.6727, 0.7195, 0.8768], ["O", 0.5488, 0.3061, 0.778], ["O", 0.6744, 0.4833, 0.8374], ["O", 0.1214, 0.4545, 0.9096], ["Hf", 0.5019, 0.1194, 0.7633], ["O", 0.4712, 0.4756, 0.6667], ["O", 0.0274, 0.9243, 0.7795], ["O", 0.1716, 0.2255, 0.7927], ["Hf", 0.811, 0.9588, 0.9359], ["O", 0.9846, 0.0383, 0.8417], ["O", 0.6636, 0.8028, 0.7782], ["O", 0.1624, 0.3637, 0.9608], ["O", 0.815, 0.6412, 0.6653], ["Si", 0.3524, 0.5689, 0.7362], ["O", 0.3568, 0.8743, 0.8939], ["O", 0.397, 0.4619, 0.7198], ["O", 0.9902, 0.6687, 0.7102], ["O", 0.2072, 0.5522, 0.7241], ["Hf", 0.6479, 0.1404, 0.9363], ["O", 0.0434, 0.6618, 0.9196], ["O", 0.7978, 0.6452, 0.7753], ["O", 0.8886, 0.485, 0.8079], ["O", 0.2772, 0.8557, 0.7164], ["O", 0.4847, 0.7133, 0.7236], ["Hf", 0.3435, 0.022, 0.6925], ["Hf", 0.4673, 0.3185, 0.9247], ["O", 0.6422, 0.7971, 0.6651], ["Hf", 0.1354, 0.1074, 0.7545], ["O", 0.2587, 0.6422, 0.9548], ["Hf", 0.1837, 0.946, 0.8094], ["Hf", 0.9649, 0.1674, 0.815], ["O", 0.1782, 0.8995, 0.96], ["O", 0.4987, 0.9547, 0.7817], ["O", 0.7001, 0.0158, 0.9088], ["O", 0.125, 0.6053, 0.8492], ["Hf", 0.6849, 0.1454, 0.6893], ["O", 0.6652, 0.318, 0.9583], ["Hf", 0.8305, 0.822, 0.7592], ["Hf", 0.8323, 0.4804, 0.6919], ["O", 0.7927, 0.074, 0.7171], ["Hf", 0.2789, 0.4239, 0.8077], ["O", 0.695, 0.7896, 0.9631], ["Hf", 0.3003, 0.3043, 0.691], ["Hf", 0.954, 0.8085, 0.6909], ["O", 0.0204, 0.3528, 0.7874], ["Hf", 0.1797, 0.672, 0.695], ["Si", 0.2409, 0.6942, 0.8239], ["O", 0.483, 0.1468, 0.9154], ["O", 0.7888, 0.1037, 0.9616], ["O", 0.8261, 0.7378, 0.8685], ["O", 0.7651, 0.7372, 0.7167], ["O", 0.8088, 0.3004, 0.9137], ["O", 0.1306, 0.3653, 0.8393], ["O", 0.8144, 0.641, 0.9589], ["O", 0.3133, 0.6811, 0.6654], ["O", 0.6979, 0.4543, 0.7235], ["Hf", 0.9599, 0.1107, 0.6914], ["O", 0.1545, 0.8582, 0.6673], ["O", 0.2923, 0.8587, 0.8243], ["Si", 0.0102, 0.4954, 0.7857], ["O", 0.9653, 0.9936, 0.9066], ["O", 0.2707, 0.2404, 0.9124], ["O", 0.5534, 0.0739, 0.8553], ["O", 0.2948, 0.0607, 0.7741], ["Si", 0.5263, 0.4289, 0.8534], ["Hf", 0.7088, 0.0479, 0.8635], ["O", 0.1355, 0.2764, 0.6662], ["O", 0.5416, 0.5651, 0.872], ["O", 0.0128, 0.5295, 0.666], ["O", 0.4849, 0.9763, 0.9587], ["O", 0.4988, 0.0218, 0.6652], ["O", 0.8832, 0.2276, 0.8551], ["O", 0.8522, 0.3183, 0.7078], ["O", 0.339, 0.1917, 0.9609], ["O", 0.4821, 0.3005, 0.8764], ["O", 0.1563, 0.6347, 0.792], ["Hf", 0.3869, 0.0532, 0.876], ["O", 0.3395, 0.176, 0.6641], ["Si", 0.6748, 0.6317, 0.942], ["Hf", 0.16, 0.0671, 0.9352], ["Hf", 0.8509, 0.4895, 0.9252], ["O", 0.2768, 0.1427, 0.7183], ["O", 0.8272, 0.1338, 0.6619], ["O", 0.0984, 0.2361, 0.7234], ["O", 0.7226, 0.223, 0.7649], ["Hf", 0.7362, 0.447, 0.7658], ["O", 0.5249, 0.1188, 0.7185], ["Hf", 0.58, 0.6537, 0.6949], ["O", 0.9382, 0.4719, 0.7537], ["O", 0.6483, 0.8355, 0.8602], ["O", 0.2333, 0.0487, 0.8479]]}, "structure_after_r2scan": {"lattice_angstrom": [[9.567, 5.524, 0.0], [-9.567, 5.524, 0.0], [0.0, 0.0, 44.932]], "sites_fractional": [["Ga", 0.0056, 0.5056, 0.6253], ["Ga", 0.1666, 0.8362, 0.6255], ["Ga", 0.9977, 0.9965, 0.6223], ["Ga", 0.1637, 0.3286, 0.6246], ["Ga", 0.3331, 0.67, 0.6255], ["Ga", 0.3352, 0.1678, 0.6232], ["Ga", 0.4988, 0.4976, 0.6251], ["Ga", 0.6649, 0.8303, 0.6248], ["Ga", 0.5007, 0.9998, 0.6246], ["Ga", 0.6697, 0.3303, 0.6245], ["Ga", 0.8295, 0.6621, 0.6237], ["Ga", 0.8345, 0.1638, 0.6215], ["N", 0.168, 0.6716, 0.6099], ["N", 0.3339, 1.0, 0.6104], ["N", 0.1659, 0.1641, 0.6095], ["N", 0.3308, 0.4986, 0.6115], ["N", 0.501, 0.8344, 0.6104], ["N", 0.5041, 0.334, 0.6104], ["N", 0.6641, 0.6629, 0.6101], ["N", 0.8313, 0.9951, 0.6089], ["N", 0.6672, 0.1645, 0.6094], ["N", 0.8348, 0.4984, 0.6103], ["N", 0.9978, 0.8294, 0.6101], ["N", 0.0016, 0.3357, 0.6106], ["Ga", 0.167, 0.6677, 0.567], ["Ga", 0.3333, 0.9994, 0.5669], ["Ga", 0.1667, 0.1666, 0.5663], ["Ga", 0.3331, 0.5003, 0.5675], ["Ga", 0.5001, 0.8336, 0.5671], ["Ga", 0.5012, 0.3341, 0.5669], ["Ga", 0.6662, 0.6661, 0.5668], ["Ga", 0.8324, 0.9985, 0.5661], ["Ga", 0.666, 0.1663, 0.5664], ["Ga", 0.8338, 0.4998, 0.567], ["Ga", 0.0, 0.8323, 0.5667], ["Ga", 0.0009, 0.3347, 0.5668], ["N", 0.0, 0.5, 0.5524], ["N", 0.1667, 0.8333, 0.5524], ["N", 0.0, 0.0, 0.5524], ["N", 0.1667, 0.3333, 0.5524], ["N", 0.3333, 0.6667, 0.5524], ["N", 0.3333, 0.1667, 0.5524], ["N", 0.5, 0.5, 0.5524], ["N", 0.6667, 0.8333, 0.5524], ["N", 0.5, 0.0, 0.5524], ["N", 0.6667, 0.3333, 0.5524], ["N", 0.8333, 0.6667, 0.5524], ["N", 0.8333, 0.1667, 0.5524], ["Ga", 0.0, 0.5, 0.5088], ["Ga", 0.1667, 0.8333, 0.5088], ["Ga", 0.0, 0.0, 0.5088], ["Ga", 0.1667, 0.3333, 0.5088], ["Ga", 0.3333, 0.6667, 0.5088], ["Ga", 0.3333, 0.1667, 0.5088], ["Ga", 0.5, 0.5, 0.5088], ["Ga", 0.6667, 0.8333, 0.5088], ["Ga", 0.5, 0.0, 0.5088], ["Ga", 0.6667, 0.3333, 0.5088], ["Ga", 0.8333, 0.6667, 0.5088], ["Ga", 0.8333, 0.1667, 0.5088], ["N", 0.1667, 0.6667, 0.4946], ["N", 0.3333, 1.0, 0.4946], ["N", 0.1667, 0.1667, 0.4946], ["N", 0.3333, 0.5, 0.4946], ["N", 0.5, 0.8333, 0.4946], ["N", 0.5, 0.3333, 0.4946], ["N", 0.6667, 0.6667, 0.4946], ["N", 0.8333, 1.0, 0.4946], ["N", 0.6667, 0.1667, 0.4946], ["N", 0.8333, 0.5, 0.4946], ["N", 0.0, 0.8333, 0.4946], ["N", 1.0, 0.3333, 0.4946], ["Ga", 0.1667, 0.6667, 0.451], ["Ga", 0.3333, 1.0, 0.451], ["Ga", 0.1667, 0.1667, 0.451], ["Ga", 0.3333, 0.5, 0.451], ["Ga", 0.5, 0.8333, 0.451], ["Ga", 0.5, 0.3333, 0.451], ["Ga", 0.6667, 0.6667, 0.451], ["Ga", 0.8333, 1.0, 0.451], ["Ga", 0.6667, 0.1667, 0.451], ["Ga", 0.8333, 0.5, 0.451], ["Ga", 0.0, 0.8333, 0.451], ["Ga", 1.0, 0.3333, 0.451], ["N", 0.0, 0.5, 0.4368], ["N", 0.1667, 0.8333, 0.4368], ["N", 0.0, 0.0, 0.4368], ["N", 0.1667, 0.3333, 0.4368], ["N", 0.3333, 0.6667, 0.4368], ["N", 0.3333, 0.1667, 0.4368], ["N", 0.5, 0.5, 0.4368], ["N", 0.6667, 0.8333, 0.4368], ["N", 0.5, 0.0, 0.4368], ["N", 0.6667, 0.3333, 0.4368], ["N", 0.8333, 0.6667, 0.4368], ["N", 0.8333, 0.1667, 0.4368], ["Ga", 0.0, 0.5, 0.3932], ["Ga", 0.1667, 0.8333, 0.3932], ["Ga", 0.0, 0.0, 0.3932], ["Ga", 0.1667, 0.3333, 0.3932], ["Ga", 0.3333, 0.6667, 0.3932], ["Ga", 0.3333, 0.1667, 0.3932], ["Ga", 0.5, 0.5, 0.3932], ["Ga", 0.6667, 0.8333, 0.3932], ["Ga", 0.5, 0.0, 0.3932], ["Ga", 0.6667, 0.3333, 0.3932], ["Ga", 0.8333, 0.6667, 0.3932], ["Ga", 0.8333, 0.1667, 0.3932], ["N", 0.1667, 0.6667, 0.379], ["N", 0.3333, 1.0, 0.379], ["N", 0.1667, 0.1667, 0.379], ["N", 0.3333, 0.5, 0.379], ["N", 0.5, 0.8333, 0.379], ["N", 0.5, 0.3333, 0.379], ["N", 0.6667, 0.6667, 0.379], ["N", 0.8333, 1.0, 0.379], ["N", 0.6667, 0.1667, 0.379], ["N", 0.8333, 0.5, 0.379], ["N", 0.0, 0.8333, 0.379], ["N", 1.0, 0.3333, 0.379], ["H", 0.3333, 1.0, 0.3563], ["H", 0.1667, 0.1667, 0.3563], ["H", 0.3333, 0.5, 0.3563], ["H", 0.5, 0.8333, 0.3563], ["H", 0.6667, 0.6667, 0.3563], ["H", 0.6667, 0.1667, 0.3563], ["H", 0.8333, 0.5, 0.3563], ["H", 0.0, 0.8333, 0.3563], ["H", 1.0, 0.3333, 0.3563], ["Ga", 0.9974, 0.498, 0.0008], ["Ga", 0.168, 0.847, 0.9994], ["Ga", 0.9998, 0.005, 0.0024], ["Ga", 0.1669, 0.3357, 0.0004], ["Ga", 0.3281, 0.6678, 0.9977], ["Ga", 0.3394, 0.1717, 0.001], ["Ga", 0.5023, 0.5029, 0.999], ["Ga", 0.6686, 0.8282, 0.0019], ["Ga", 0.4966, 0.9967, 0.9982], ["Ga", 0.6652, 0.3333, 0.9997], ["Ga", 0.835, 0.668, 0.0005], ["Ga", 0.8299, 0.1619, 0.0015], ["N", 0.1645, 0.6725, 0.0129], ["N", 0.3369, 0.0041, 0.015], ["N", 0.1701, 0.1714, 0.0147], ["N", 0.3362, 0.5056, 0.0131], ["N", 0.4985, 0.8293, 0.0126], ["N", 0.5035, 0.3395, 0.0146], ["N", 0.6674, 0.6625, 0.0156], ["N", 0.8308, 0.9975, 0.0161], ["N", 0.6632, 0.165, 0.014], ["N", 0.8334, 0.4999, 0.014], ["N", 0.9989, 0.8361, 0.0143], ["N", 0.9973, 0.3311, 0.0147], ["Ga", 0.1667, 0.668, 0.0571], ["Ga", 0.3343, 0.0007, 0.0578], ["Ga", 0.1677, 0.1679, 0.058], ["Ga", 0.3346, 0.5015, 0.0571], ["Ga", 0.4993, 0.8328, 0.057], ["Ga", 0.5008, 0.3347, 0.0577], ["Ga", 0.6665, 0.6654, 0.0583], ["Ga", 0.8329, 0.9997, 0.0587], ["Ga", 0.6655, 0.1662, 0.0574], ["Ga", 0.833, 0.4996, 0.0576], ["Ga", 1.0, 0.8333, 0.0579], ["Ga", 0.9995, 0.3327, 0.058], ["N", 0.0, 0.5, 0.072], ["N", 0.1667, 0.8333, 0.072], ["N", 0.0, 0.0, 0.072], ["N", 0.1667, 0.3333, 0.072], ["N", 0.3333, 0.6667, 0.072], ["N", 0.3333, 0.1667, 0.072], ["N", 0.5, 0.5, 0.072], ["N", 0.6667, 0.8333, 0.072], ["N", 0.5, 0.0, 0.072], ["N", 0.6667, 0.3333, 0.072], ["N", 0.8333, 0.6667, 0.072], ["N", 0.8333, 0.1667, 0.072], ["Ga", 0.0, 0.5, 0.1156], ["Ga", 0.1667, 0.8333, 0.1156], ["Ga", 0.0, 0.0, 0.1156], ["Ga", 0.1667, 0.3333, 0.1156], ["Ga", 0.3333, 0.6667, 0.1156], ["Ga", 0.3333, 0.1667, 0.1156], ["Ga", 0.5, 0.5, 0.1156], ["Ga", 0.6667, 0.8333, 0.1156], ["Ga", 0.5, 0.0, 0.1156], ["Ga", 0.6667, 0.3333, 0.1156], ["Ga", 0.8333, 0.6667, 0.1156], ["Ga", 0.8333, 0.1667, 0.1156], ["N", 0.1667, 0.6667, 0.1299], ["N", 0.3333, 1.0, 0.1299], ["N", 0.1667, 0.1667, 0.1299], ["N", 0.3333, 0.5, 0.1299], ["N", 0.5, 0.8333, 0.1299], ["N", 0.5, 0.3333, 0.1299], ["N", 0.6667, 0.6667, 0.1299], ["N", 0.8333, 1.0, 0.1299], ["N", 0.6667, 0.1667, 0.1299], ["N", 0.8333, 0.5, 0.1299], ["N", 0.0, 0.8333, 0.1299], ["N", 1.0, 0.3333, 0.1299], ["Ga", 0.1667, 0.6667, 0.1734], ["Ga", 0.3333, 1.0, 0.1734], ["Ga", 0.1667, 0.1667, 0.1734], ["Ga", 0.3333, 0.5, 0.1734], ["Ga", 0.5, 0.8333, 0.1734], ["Ga", 0.5, 0.3333, 0.1734], ["Ga", 0.6667, 0.6667, 0.1734], ["Ga", 0.8333, 1.0, 0.1734], ["Ga", 0.6667, 0.1667, 0.1734], ["Ga", 0.8333, 0.5, 0.1734], ["Ga", 0.0, 0.8333, 0.1734], ["Ga", 1.0, 0.3333, 0.1734], ["N", 0.0, 0.5, 0.1877], ["N", 0.1667, 0.8333, 0.1877], ["N", 0.0, 0.0, 0.1877], ["N", 0.1667, 0.3333, 0.1877], ["N", 0.3333, 0.6667, 0.1877], ["N", 0.3333, 0.1667, 0.1877], ["N", 0.5, 0.5, 0.1877], ["N", 0.6667, 0.8333, 0.1877], ["N", 0.5, 0.0, 0.1877], ["N", 0.6667, 0.3333, 0.1877], ["N", 0.8333, 0.6667, 0.1877], ["N", 0.8333, 0.1667, 0.1877], ["Ga", 0.0, 0.5, 0.2312], ["Ga", 0.1667, 0.8333, 0.2312], ["Ga", 0.0, 0.0, 0.2312], ["Ga", 0.1667, 0.3333, 0.2312], ["Ga", 0.3333, 0.6667, 0.2312], ["Ga", 0.3333, 0.1667, 0.2312], ["Ga", 0.5, 0.5, 0.2312], ["Ga", 0.6667, 0.8333, 0.2312], ["Ga", 0.5, 0.0, 0.2312], ["Ga", 0.6667, 0.3333, 0.2312], ["Ga", 0.8333, 0.6667, 0.2312], ["Ga", 0.8333, 0.1667, 0.2312], ["N", 0.1667, 0.6667, 0.2455], ["N", 0.3333, 1.0, 0.2455], ["N", 0.1667, 0.1667, 0.2455], ["N", 0.3333, 0.5, 0.2455], ["N", 0.5, 0.8333, 0.2455], ["N", 0.5, 0.3333, 0.2455], ["N", 0.6667, 0.6667, 0.2455], ["N", 0.8333, 1.0, 0.2455], ["N", 0.6667, 0.1667, 0.2455], ["N", 0.8333, 0.5, 0.2455], ["N", 0.0, 0.8333, 0.2455], ["N", 1.0, 0.3333, 0.2455], ["H", 0.3333, 1.0, 0.2682], ["H", 0.1667, 0.1667, 0.2682], ["H", 0.3333, 0.5, 0.2682], ["H", 0.5, 0.8333, 0.2682], ["H", 0.6667, 0.6667, 0.2682], ["H", 0.6667, 0.1667, 0.2682], ["H", 0.8333, 0.5, 0.2682], ["H", 0.0, 0.8333, 0.2682], ["H", 1.0, 0.3333, 0.2682], ["O", 0.9496, 0.1183, 0.7707], ["Hf", 0.2564, 0.8269, 0.9293], ["O", 0.1976, 0.9707, 0.9025], ["O", 0.0061, 0.9777, 0.7222], ["Hf", 0.0601, 0.4461, 0.8696], ["O", 0.9973, 0.4777, 0.959], ["O", 0.6892, 0.5252, 0.9171], ["Hf", 0.9008, 0.6165, 0.8429], ["O", 0.3679, 0.5558, 0.7706], ["O", 0.9791, 0.9787, 0.6636], ["O", 0.4431, 0.4185, 0.8271], ["O", 0.7715, 0.0564, 0.8194], ["Hf", 0.5955, 0.8785, 0.807], ["O", 0.5364, 0.5244, 0.9567], ["Si", 0.146, 0.4917, 0.9453], ["O", 0.0458, 0.8186, 0.8346], ["O", 0.7089, 0.7637, 0.9132], ["Hf", 0.0487, 0.9521, 0.8688], ["O", 0.9181, 0.5195, 0.8777], ["O", 0.7052, 0.3253, 0.6651], ["O", 0.403, 0.6986, 0.8222], ["O", 0.0018, 0.037, 0.962], ["Hf", 0.9194, 0.2698, 0.7477], ["Si", 0.6965, 0.7434, 0.8762], ["O", 0.5728, 0.322, 0.7799], ["O", 0.7012, 0.5023, 0.8382], ["O", 0.1372, 0.4707, 0.9099], ["Hf", 0.5255, 0.1367, 0.7645], ["O", 0.4824, 0.484, 0.6664], ["O", 0.0482, 0.9432, 0.7791], ["O", 0.1979, 0.2461, 0.7922], ["Hf", 0.8245, 0.9735, 0.9355], ["O", 0.0107, 0.0629, 0.8413], ["O", 0.6896, 0.8221, 0.7801], ["O", 0.1703, 0.3748, 0.9608], ["O", 0.8233, 0.6519, 0.6657], ["Si", 0.3709, 0.5871, 0.7359], ["O", 0.3706, 0.8874, 0.8931], ["O", 0.4123, 0.4779, 0.7194], ["O", 0.0023, 0.6793, 0.7097], ["O", 0.2244, 0.5677, 0.7239], ["Hf", 0.6562, 0.1527, 0.936], ["O", 0.0673, 0.6812, 0.9209], ["O", 0.8206, 0.6621, 0.7754], ["O", 0.9164, 0.5077, 0.8079], ["O", 0.2897, 0.8684, 0.7162], ["O", 0.5039, 0.7296, 0.7231], ["Hf", 0.3598, 0.0374, 0.6934], ["Hf", 0.4838, 0.3337, 0.9247], ["O", 0.6511, 0.802, 0.6648], ["Hf", 0.1552, 0.1253, 0.7544], ["O", 0.2719, 0.6546, 0.9554], ["Hf", 0.2051, 0.9691, 0.8094], ["Hf", 0.9901, 0.1919, 0.815], ["O", 0.186, 0.9142, 0.9603], ["O", 0.5283, 0.9766, 0.7833], ["O", 0.7169, 0.0344, 0.9085], ["O", 0.1512, 0.6309, 0.848], ["Hf", 0.6993, 0.1571, 0.6904], ["O", 0.6621, 0.3224, 0.9586], ["Hf", 0.8507, 0.8365, 0.7594], ["Hf", 0.8437, 0.4919, 0.6919], ["O", 0.8123, 0.0923, 0.7178], ["Hf", 0.3059, 0.4434, 0.8073], ["O", 0.7072, 0.8014, 0.9626], ["Hf", 0.3122, 0.3171, 0.6912], ["Hf", 0.9678, 0.8207, 0.6911], ["O", 0.0499, 0.3783, 0.7872], ["Hf", 0.1917, 0.6851, 0.6949], ["Si", 0.2685, 0.7207, 0.823], ["O", 0.4933, 0.1579, 0.915], ["O", 0.7926, 0.1121, 0.9618], ["O", 0.8493, 0.7601, 0.8682], ["O", 0.7813, 0.7524, 0.7171], ["O", 0.8105, 0.3149, 0.9138], ["O", 0.1607, 0.3896, 0.8391], ["O", 0.8289, 0.6546, 0.9589], ["O", 0.323, 0.6938, 0.6649], ["O", 0.7148, 0.467, 0.7247], ["Hf", 0.9732, 0.1215, 0.6913], ["O", 0.1647, 0.8672, 0.6671], ["O", 0.3169, 0.8846, 0.8243], ["Si", 0.038, 0.52, 0.7854], ["O", 0.9806, 0.0133, 0.906], ["O", 0.2871, 0.2571, 0.9124], ["O", 0.5771, 0.0954, 0.8556], ["O", 0.3174, 0.0777, 0.7737], ["Si", 0.5518, 0.4511, 0.8535], ["Hf", 0.7374, 0.0784, 0.8638], ["O", 0.1458, 0.2848, 0.6657], ["O", 0.5657, 0.5904, 0.8705], ["O", 0.0229, 0.5406, 0.6656], ["O", 0.4823, 0.9789, 0.9576], ["O", 0.5117, 0.0343, 0.6656], ["O", 0.9112, 0.2573, 0.8551], ["O", 0.8685, 0.3332, 0.7076], ["O", 0.3497, 0.2048, 0.961], ["O", 0.5036, 0.3242, 0.877], ["O", 0.1828, 0.6624, 0.7911], ["Hf", 0.4047, 0.066, 0.8754], ["O", 0.3444, 0.1825, 0.664], ["Si", 0.69, 0.6475, 0.9418], ["Hf", 0.1726, 0.0837, 0.9351], ["Hf", 0.8715, 0.5108, 0.9242], ["O", 0.2978, 0.1617, 0.7188], ["O", 0.8362, 0.1407, 0.662], ["O", 0.1173, 0.2514, 0.7224], ["O", 0.7474, 0.2447, 0.7646], ["Hf", 0.7587, 0.462, 0.7668], ["O", 0.5403, 0.131, 0.7193], ["Hf", 0.596, 0.6625, 0.6951], ["O", 0.9631, 0.4926, 0.7535], ["O", 0.6758, 0.8621, 0.8594], ["O", 0.2546, 0.0703, 0.848]]}, "definitions": "The barrier for holes is the channel's valence edge less the insulator's, and that for electrons is the insulator's conduction edge less the channel's. By our own rule, the glass's valence edge passes over one filled level for every 20 anions, which in oxides usually puts it 0.2 to 0.7 eV under the highest, and with nitrogen can put it further. Its conduction edge passes over up to as many empty levels that are spread over fewer than ten atoms.", "notes_on_the_results": {"known_limit": "Against 12 measured cases on GaN and SiC, ten of this method's conduction edges were within about 0.8 eV, as often high as low. MgO's was about 3 eV too low, and that of an oxide of Al and Ti 1.5 eV too high. So a change in the barrier for electrons between insulators was no better than predicting none. "}, "run_times": ["r²SCAN and HSE06 on the channel's crystal (4 atoms): 11 s on 16 vCPUs (Intel Xeon).", "melt, quench and vibrations of the glass with PET-MAD, 6 runs (105 atoms): 2,193 to 2,435 s each on 4 vCPUs (AMD EPYC).", "r²SCAN relaxation of the glass in the DFT code, 6 runs (105 atoms): 224 to 977 s each on 16 vCPUs (AMD EPYC, Intel Xeon).", "levels of the glass in the DFT code, once with HSE06 and twice with dielectric-dependent PBE0, 6 runs (105 atoms): 405 to 776 s each on 16 vCPUs (AMD EPYC, Intel Xeon).", "melt and quench of the insulator on the channel with PET-MAD, 10 runs (282 atoms): 872 to 2,160 s each on 16 vCPUs (AMD EPYC, Intel Xeon).", "r²SCAN relaxation of the stack in the DFT code, 10 runs (372 atoms): 376 to 1,390 s each on 16 vCPUs (AMD EPYC, Intel Xeon)."]}